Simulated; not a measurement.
{"formula": "Ce6CdSi2S14", "space_group": "P3", "property": "orbital make-up of the electronic states", "method": {"name": "r²SCAN, with Löwdin's projections of the states", "program": "our DFT code", "known_error": "In our tests on 61 crystals, our DFT code and VASP agreed within 0.05 eV on a centre and 1 point on a share nine times in ten, but another choice of orbitals often changes a share by 10 to 60% of itself, and typically moves a centre by 0.1 eV, or by 0.3 for an early metal's d and 0.7 for a metal's p."}, "notes": ["Our DFT code projects the states on free atoms' orbitals, made orthogonal by Löwdin's method, and our own script averages over energy, so counts and shares are approximate.", "A shell's centre is the mean energy of the middle 80% of its filled states, over all its element's atoms, and its marks are the means around their 10% and 90% points. Its count includes its share of the bonds, so a formally empty shell has one too.", "In our tests against measurement (in arXiv:1505.05245 and arXiv:2007.11150), r²SCAN put the d states of Zn and Cd 1.6 to 3.2 eV too high.", "Energies are from the valence-band top, and states are counted down to −12 eV, or −17 for Ce 5d, Cd 4d, Si 3p and S 3p. A shell may have gaps between its marks, so its centre is a mean and needn't be a level. Weight in a distant band can pull a mark far out, and the centre too.", "The shares of the highest filled and the lowest empty state are means over any states that are degenerate with them. Those within 0.3 eV can differ, since a flatter band nearby can outweigh that state.", "The rest of the states lies in shells that aren't named, such as most elements' outer s, or in no orbital, as between the atoms. Most metals' empty p shells aren't projected on, so their neighbours' counts and shares take in part of that weight.", "The d shell of Ce is wide enough to take in part of the neighbours' states, so its weight in the filled states can be too high.", "These states are calculated without spin–orbit coupling, which would split Ce 4f.", "The remaining notes are on the crystal's structure and ground state.", "r²SCAN leaves the 4f electron of trivalent Ce at the Fermi level, which can make an insulator a metal. A partly filled 4f shell has several states in r²SCAN, and a calculation can end in one that is up to 0.1 eV per atom above the lowest.", "r²SCAN can choose the wrong magnetic order, or give one to a crystal that really has none."], "caution": "The crystal's structure or ground state is in some doubt; see the notes after the results.", "structure": {"cell": {"a": 10.311, "c": 5.761}, "sites": [["Ce", "3d", 0.1238, 0.3578, 0], ["Ce", "3d", 0.3579, 0.2335, 0.4945], ["Cd", "1a", 0, 0, 0.7583], ["Si", "1b", "1/3", "2/3", 0.4137], ["Si", "1c", "2/3", "1/3", 0.9063], ["S", "1b", "1/3", "2/3", 0.778], ["S", "1c", "2/3", "1/3", 0.2712], ["S", "3d", 0.0878, 0.2537, 0.5188], ["S", "3d", 0.1153, 0.5905, 0.272], ["S", "3d", 0.2527, 0.1675, 0.0067], ["S", "3d", 0.5248, 0.115, 0.7662]], "relaxed_in": "r²SCAN", "starting_structure": "a guess, made by putting other elements into another crystal's structure, and relaxing or resizing it with learned potentials"}, "values": {"filled_shells": {"Ce 5d": {"electrons_per_atom": 1.7, "centre_eV": null, "lower_mark_eV": null, "upper_mark_eV": -2.2}, "Ce 4f": {"electrons_per_atom": 1.2, "centre_eV": -0.29, "lower_mark_eV": -2.4, "upper_mark_eV": 0.0}, "Cd 4d": {"electrons_per_atom": 10.0, "centre_eV": -8.92, "lower_mark_eV": -9.0, "upper_mark_eV": -8.8}, "Si 3p": {"electrons_per_atom": 2.1, "centre_eV": null, "lower_mark_eV": null, "upper_mark_eV": -4.1}, "S 3p": {"electrons_per_atom": 4.7, "centre_eV": -3.21, "lower_mark_eV": -5.5, "upper_mark_eV": -1.8}}, "shares_within_0.3_eV_of_the_valence_band_top_percent": {"Ce 4f": 97, "S 3p": 1, "Ce 5d": 1}, "shares_within_0.3_eV_of_the_conduction_band_bottom_percent": {"Ce 4f": 94, "Ce 5d": 3, "S 3p": 1, "the rest": 1}, "shares_of_the_highest_filled_state_percent": {"Ce 4f": 96, "S 3p": 3}, "shares_of_the_lowest_empty_state_percent": {"Ce 4f": 63, "Ce 5d": 31, "S 3p": 1, "Si 3p": 1, "the rest": 4}, "other_spins_edge_below_the_valence_band_top_eV": 1.18, "other_spins_edge_above_the_conduction_band_bottom_eV": 0.26, "top_and_bottom_have_opposite_spins": false}, "ground_state": {"method": "r²SCAN", "program": "our DFT code", "energy_above_hull_meV_per_atom": 0, "magnetic_order": "ferromagnetic", "kind_of_order_is_decided_in_this_method": false}, "notes_on_the_results": {"notes": ["Part of Ce 5d lies far down, among the s bands, which pull its lower mark down to −12.6 eV, and can pull its centre too, which comes out at −4.47 eV, so neither is given as a value.", "Part of Si 3p lies far down, among the s bands, which pull its lower mark down to −13.5 eV, and can pull its centre too, which comes out at −7.88 eV, so neither is given as a value.", "The remaining notes are on the crystal's structure and ground state.", "The magnetic order is undecided, since the lowest states are too close to rank with confidence.", "Beside the open 4f shell of trivalent Ce, the gap in r²SCAN usually opens at the 4f levels, and one of this size was typically a third of HSE06's in our tests."]}, "run_times": {"this_property": ["Our DFT code, r²SCAN single point with density of states (23 atoms, 80 k-points, 490-point k-mesh for the density of states, spin-polarised): 16 min on 16 vCPUs (Intel Xeon)."]}}